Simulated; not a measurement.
{"film": "amorphous InGaZnO₄ (cooled at 270 K/ps)", "defect": "one added H", "method": "Plane-wave PAW DFT in VASP 6.6.1, with the potentials In_d, Ga_d_GW, Zn, O and H, at 450 eV, in a periodic amorphous cell of about 72 metal atoms, made self-consistent at the one k-point (¼, ¼, ¼). Each run begins with a rough one in PBEsol, which in a charged cell gives a BRMIX warning, as it starts from neutral atoms. Every run is a single point at a structure that r²SCAN relaxed in our DFT code, in a cell that a learned potential had quenched. A defect's structure is a minimum from a search about one site. It needn't be the lowest there, nor its charge the stable one. The cell has one defect for about 100 O, and a uniform background cancels any charge. Its O are matched to the perfect film's by the least movement, which also names any vacant site, and a distance from the defect is from the nearest of that site and its H. The O K edge is the absorption of X-rays by one O's 1s electron, in the dipole approximation, as the mean of three polarisations. The cell is made self-consistent, without spin, with a whole 1s electron or half of one taken from that O and from the cell, in the meta-GGA r²SCAN or LAK. With that density held, the empty levels are found at four special k-points. A line's energy is its level, plus the cost in total energy of the whole hole in the same functional, plus one constant for each method, which puts crystalline ZnO's highest peak at 537.6 eV, the median of seven published spectra, which span 1.1 eV. Lines are Gaussians, 1 eV wide at half height, and there are no vibrations or excitations of a second electron. Everything is for 528 to 548 eV. The edge is where the cross-section first reaches 0.25 Mb, the mean energy is weighted by it, and a peak is a maximum that stands out by 3% of the highest. An initial-state shift is the depth of r²SCAN's 1s level with no hole, less the mean in the perfect cell. For that, the levels of the half of the atoms that lie furthest from the defect are aligned with the perfect cell's. The O is the hydroxyl's, or at a vacancy the one within 4 Å whose level the vacancy changes most, up or down. It's compared with the O at the same site of the perfect film. A film's spectrum would be the mean over all its O. The initial-state shifts aren't corrected for the charged defect's periodic images or background. In, Ga and Zn count as bonded to O within 2.65, 2.35 and 2.5 Å, and to H within 2.45, 2.2 and 2.25, and H to O within 1.3.", "film's_making": "The film is modelled by 8 cubic, periodic and stoichiometric cells of 168 atoms, with no surface and no hydrogen of their own. A learned potential cooled each from a melt, at 270 K/ps from 1,900 to 700 K, at no pressure. r²SCAN relaxed the cells to zero pressure, though a cube keeps a shear stress of about 1 GPa, and aged them: it put a vacancy (neutral, and +2) or a proton at each O, or a hydride beside each metal atom, relaxed, undid that and relaxed again, and kept any form that was over 0.04 eV lower with no O–O or metal–metal bond. A wider search can still find lower ones. A sputtered or ALD film isn't made so, and its structure may differ.", "known_errors": "At three sites in r²SCAN with a whole hole, a 3×3×3 mesh in place of the four k-points changed the cross-section by 1% on average, and moved the edge and peaks by at most 0.1 eV, though a faint peak can come or go. No larger cell was tried, and no second code has repeated a spectrum.", "lab_check": "Six measured peaks of crystalline β-Ga₂O₃, In₂O₃ and Mg(OH)₂ were compared with our nearest ones. On the scale that we had fixed beforehand, from the highest peaks of ZnO and MgO, r²SCAN's with a whole hole were 1.0 eV off on average, or 30% of the peaks' spacing, which misses our bar of 15%. That matched different peaks of MgO, so after seeing the spectra we set the scale here on ZnO alone. On it the miss is 0.5 eV (15%) with a whole hole in either functional, which is no fresh test. Half a hole does as well on the oxides, but gives no separate first peak in the hydroxide. The heights weren't checked, and we found no measured spectrum of a film like these or of a defect.", "series": "O K edges: added H atoms in amorphous InGaZnO₄ (cooled at 270 K/ps)", "cell": {"name": "cell 5, site 114", "atoms_with_no_defect": "In24 Ga24 Zn24 O96", "side_Å": 12.91, "film's_density_g/cm³": 5.75}, "charge": "+1", "hydrogen_is": "a hydroxyl", "atoms_within_4_Å_of_the_defect_or_described_below,_by_their_numbers_in_this_cell,_xyz_in_Å": "H 168: 0.00 0.00 0.00; O 125: -0.61 0.79 0.00; O 103: 1.20 -1.17 0.01; O 83: 0.72 0.57 -2.33; Ga 40: -2.45 0.45 0.32; Ga 32: -1.04 0.76 -2.27; Ga 43: 0.31 -2.60 -0.70; In 14: 0.04 2.32 1.55; Zn 56: 1.60 2.02 -1.10; O 100: 2.05 1.77 0.98; In 23: 2.11 -0.11 1.98; Zn 55: 2.17 -0.70 -1.84; O 161: -2.47 -0.24 -1.61; O 120: 0.37 0.70 3.07; O 113: -2.88 -1.06 1.18; O 152: -2.07 1.81 1.89; O 155: 3.16 0.88 -1.38; O 115: -0.09 -2.59 -2.50; O 163: 0.32 3.59 -0.16; O 114: -1.21 -3.48 -0.11; O 144: -1.86 2.44 -2.11", "about_this_form": ["The perfect film here is a lower form of the cell, to which the search for this defect led."], "O": "atom 125", "is": "a hydroxyl's O", "neighbours_(and_how_many_O_each_metal_has)": "Ga at 1.89 Å (5 O), In at 2.27 Å (6 O), Ga at 2.31 Å (5 O); H at 1.002 Å", "from_the_defect_Å": 1.0, "in_the_perfect_film": "Ga at 1.82 Å (5 O), Ga at 1.94 Å (5 O), In at 2.18 Å (6 O)", "moved_from_there_Å": 0.31, "initial-state_shift_in_r²SCAN_eV": 0.63, "of_which_the_change_from_the_perfect_film_eV": 1.22, "absorption_in_the_perfect_film": {"cross-section_in_Mb_at_every_0.5_eV_from_528_eV": {"r²SCAN, whole hole": "0.00 0.00 0.00 0.00 0.01 0.02 0.05 0.11 0.20 0.32 0.52 0.81 0.99 0.93 0.84 0.84 0.83 0.76 0.68 0.63 0.65 0.67 0.74 0.78 0.74 0.71 0.64 0.61 0.57 0.51 0.46 0.42 0.38 0.35 0.33 0.31 0.29 0.28 0.28 0.29 0.33", "r²SCAN, half a hole": "0.00 0.00 0.00 0.01 0.02 0.05 0.09 0.14 0.20 0.29 0.46 0.66 0.81 0.90 0.91 0.96 0.97 0.86 0.75 0.70 0.70 0.78 0.89 0.88 0.90 0.94 0.96 0.86 0.74 0.64 0.58 0.53 0.48 0.42 0.39 0.37 0.35 0.34 0.33 0.35 0.39", "LAK, whole hole": "0.00 0.00 0.00 0.00 0.01 0.02 0.06 0.12 0.20 0.31 0.51 0.80 0.97 0.89 0.80 0.84 0.82 0.74 0.65 0.58 0.60 0.63 0.70 0.74 0.72 0.70 0.62 0.60 0.58 0.50 0.45 0.41 0.37 0.34 0.33 0.30 0.28 0.28 0.28 0.29 0.32"}, "peaks_in_eV_(and_Mb)": {"r²SCAN, whole hole": "534.0 (0.99), 539.3 (0.78)", "r²SCAN, half a hole": "535.8 (0.98), 540.8 (0.96)", "LAK, whole hole": "534.0 (0.97), 535.7 (0.85), 539.4 (0.74)"}, "edge_eV": {"r²SCAN, whole hole": 532.24, "r²SCAN, half a hole": 532.32, "LAK, whole hole": 532.26}, "mean_energy_eV": {"r²SCAN, whole hole": 538.72, "r²SCAN, half a hole": 539.1, "LAK, whole hole": 538.73}}, "absorption_with_the_defect": {"cross-section_in_Mb_at_every_0.5_eV_from_528_eV": {"r²SCAN, whole hole": "0.00 0.00 0.00 0.00 0.00 0.00 0.00 0.00 0.01 0.04 0.09 0.18 0.30 0.49 0.70 0.78 0.71 0.74 0.93 1.08 1.12 1.24 1.30 1.23 1.22 1.18 0.87 0.62 0.54 0.51 0.48 0.45 0.40 0.35 0.31 0.28 0.25 0.24 0.25 0.26 0.28", "r²SCAN, half a hole": "0.00 0.00 0.00 0.00 0.00 0.00 0.00 0.01 0.03 0.07 0.12 0.18 0.26 0.39 0.57 0.66 0.63 0.63 0.79 0.91 0.89 0.92 0.93 0.89 1.14 1.59 1.65 1.34 1.07 0.91 0.78 0.66 0.57 0.50 0.42 0.35 0.31 0.30 0.30 0.31 0.33", "LAK, whole hole": "0.00 0.00 0.00 0.00 0.00 0.00 0.00 0.00 0.01 0.04 0.08 0.16 0.27 0.44 0.66 0.78 0.73 0.71 0.88 1.07 1.14 1.26 1.31 1.19 1.12 1.12 0.87 0.62 0.52 0.49 0.46 0.45 0.41 0.36 0.33 0.30 0.27 0.24 0.24 0.25 0.27"}, "peaks_in_eV_(and_Mb)": {"r²SCAN, whole hole": "535.4 (0.78), 538.9 (1.30)", "r²SCAN, half a hole": "538.8 (0.94), 540.8 (1.69)", "LAK, whole hole": "535.5 (0.79), 538.9 (1.32)"}, "edge_eV": {"r²SCAN, whole hole": 533.81, "r²SCAN, half a hole": 533.97, "LAK, whole hole": 533.91}, "mean_energy_eV": {"r²SCAN, whole hole": 539.55, "r²SCAN, half a hole": 540.25, "LAK, whole hole": 539.59}}, "change_from_the_perfect_film_eV": {"edge": {"r²SCAN, whole hole": 1.57, "r²SCAN, half a hole": 1.65, "LAK, whole hole": 1.66}, "mean energy": {"r²SCAN, whole hole": 0.83, "r²SCAN, half a hole": 1.15, "LAK, whole hole": 0.86}}, "run_times": ["r²SCAN ground state, with core levels and field gradients, in VASP, 2 runs (168 to 169 atoms): 639 to 847 s each on 16 vCPUs (AMD EPYC, Intel Xeon).", "r²SCAN single point with a core hole, and its absorption at that density, in VASP, 2 runs (168 to 169 atoms): 1,447 to 2,588 s each on 16 vCPUs (AMD EPYC, Intel Xeon).", "r²SCAN single point with half a core hole, and its absorption at that density, in VASP, 2 runs (168 to 169 atoms): 1,868 to 2,665 s each on 16 vCPUs (AMD EPYC, Intel Xeon).", "LAK single point with a core hole, and its absorption at that density, in VASP, 2 runs (168 to 169 atoms): 1,544 to 2,398 s each on 16 vCPUs (Intel Xeon).", "LAK ground state, with core levels and field gradients, in VASP, 2 runs (168 to 169 atoms): 926 to 935 s each on 16 vCPUs (AMD EPYC)."]}